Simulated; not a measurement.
{"formula": "Cu2ZnGeSe2S2", "space_group": "Pmn2_1", "property": "point defect", "of": {"defect": "Zn vacancy"}, "method": {"name": "r²SCAN supercell at one k-point, searched from several starting structures in PBEsol, corrected for its size, and set against HSE06's band edges", "program": "VASP 6.6.1, with our DFT code for the band edges and the permittivity, and pydefect 0.10.1 for the correction"}, "notes": ["Charges from +2 to −2 were calculated, in a supercell of 64 atoms whose images lie 12.0 Å apart. There, at one mean-value k-point, away from Γ, VASP relaxed 15 defect structures with PBEsol, and then, with r²SCAN, the best at each charge that the defect held. A relaxation stops, often at its first step in the second functional, once it is predicted to gain under 4 meV more in the first or 8 meV in the second, and that gain is counted. One that runs out of steps may have up to 50 meV left. The size correction (after Kumagai and Oba) uses a static permittivity of 10.4 to 11.2 by axis.", "At a charge of 0 or above, the vacancy's holes can bond the anions around it in many ways. So further starting structures brought those anions together, or moved one towards the empty site. The most promising new structures, if any, were also relaxed in r²SCAN, and count where it finds them clearly lower. A still lower one isn't ruled out.", "The remaining notes are on the crystal's structure and ground state.", "r²SCAN puts Cu's and Ag's filled d levels too high, so such a compound's gap is typically 0.6 to 1.1 eV too narrow, and can close."], "caution": "The crystal's structure or ground state is in some doubt; see the notes after the results.", "structure": {"cell": {"a": 7.672, "b": 6.646, "c": 6.309}, "sites": [["Cu", "4b", 0.249, 0.1895, 0], ["Zn", "2a", 0, 0.3541, 0.485], ["Ge", "2a", 0, 0.6616, 0.9889], ["Se", "4b", 0.2479, 0.8385, 0.1195], ["S", "2a", 0, 0.3431, 0.1126], ["S", "2a", 0, 0.6768, 0.6288]], "relaxed_in": "r²SCAN", "starting_structure": "a calculated one from the Materials Project"}, "values": {"host_band_gap_eV": 1.45, "stable_charges": [0, -1, -2], "transition_levels": [{"charges": "0/-1", "above_valence_band_eV": 0.06, "below_conduction_band_eV": 1.4, "kind": "shallow acceptor"}, {"charges": "-1/-2", "above_valence_band_eV": 0.23, "below_conduction_band_eV": 1.22, "kind": "shallow acceptor"}], "formation_energy_with_fermi_level_at_valence_band_top_eV": {"0": 2.02, "-1": 2.08, "-2": 2.31}, "formation_energy_with_fermi_level_in_mid_gap_eV": 0.86, "growth_for_these_energies": {"favours_the_defect": "most", "chemical_potentials_from_elements_at_0_K_eV": {"Zn": -1.25}, "in_equilibrium_with": ["the phases into which the crystal would decompose, in its place", "elemental Ge", "solid GeSe₂ from the Materials Project", "solid ZnS from the Materials Project", "solid Cu₅Ge₂Se₇ (structure by analogy)", "solid Cu₂ZnGeS₄ from our own calculations"]}}, "ground_state": {"method": "r²SCAN", "program": "our DFT code", "energy_above_hull_meV_per_atom": 7, "magnetic_order": "none"}, "notes_on_the_results": {"notes": ["Aligned by the mean electrostatic potential, HSE06's valence-band top lies 0.63 eV below r²SCAN's, and its conduction-band bottom 0.19 eV above r²SCAN's, whose gap is 0.64 eV with the supercell's settings. Unless it is said below, a deep level stays put while those edges move, so its depth changes by that edge's shift.", "The level (0/−1) is shallow: no deeper state of its hole was found by a search that began in PBEsol, and a hydrogen-like model with a calculated band mass of 0.5 free-electron masses binds it by roughly 0.057 eV. The level (−1/−2) is shallow: no deeper state of its hole was found by a search that began in PBEsol, and a hydrogen-like model with a calculated band mass of 0.5 free-electron masses binds it by roughly 0.23 eV.", "At a charge of −2, its 2 nearest S (at first 2.34 Å away) move about 0.05 Å inwards, and its 2 nearest Se (at first 2.47 Å away) move about 0.15 Å inwards.", "These energies put the crystal 7 meV per atom above its competing phases of other formulas, which is within the functional's error, so it is taken as level with them, which narrows the chemical potentials' range or fixes them.", "With the Fermi level less than 0.30 eV below the conduction-band bottom its energy is below zero, so it would form until it had pushed the Fermi level back.", "The remaining notes are on the crystal's structure and ground state.", "Learned potentials relaxed some other structures of this formula and put them higher, and DFT didn't calculate them, so one may still be lower."], "on_the_method": {"known_error": "This sort of defect wasn't checked systematically, but donors' levels deeper than 0.1 eV were 0.4 eV from measured ones on average, and anion vacancies' 0.6 eV; formation energies were 0.5 eV off for Schottky and Frenkel pairs, nearly all in halides, and a like calculation of neutral oxygen vacancies was 0.8 eV off."}}, "run_times": {"this_property": ["Our DFT code, r²SCAN single point (16 atoms, 36 k-points): 24 s on 4 vCPUs (Intel Xeon Platinum 8488C).", "Our DFT code, HSE06 single point (16 atoms, 54 k-points): 2.1 min on 16 vCPUs (Intel Xeon).", "Our DFT code, r²SCAN single point with band energies (16 atoms, 64 k-points, bands at 4 k-points): 47 s on 4 vCPUs (Intel Xeon Platinum 8259CL).", "Our DFT code, r²SCAN DFPT Γ-point phonons, permittivity and Born charges with their ground state (16 atoms, 120 k-points, further k-points of its own for the field's response): 3.0 min on 16 vCPUs (AMD EPYC).", "pydefect, finite-size charge corrections, 7 runs: 2 to 3 s each on 4 vCPUs, summing to 15 s.", "Its runs, timed or not, include those on the perfect crystal, and any on an element, but not those behind its hull of competing phases."]}}